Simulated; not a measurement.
{"formula": "AgV2Br6", "space_group": "P-31m", "property": "magnetic ground state among collinear orders", "method": {"name": "r²SCAN+U+rVV10 (U = 1 eV on V)", "program": "dft", "known_error": "On oxides and halides with a U in our tests, it told rightly whether a magnet has a net moment or is an antiferromagnet in 158 of 184, missed measured ordered moments by 0.3 μB on average, and gave an order to 10 of 11 that really have none. Its competing phases and elements may have used any of our builds. Put on one zero, their energies agreed within 0.13 meV per atom in nine of ten, but about one magnetic run in fifty ended in another state."}, "notes": ["The moments are spins alone, and a site's is that within a sphere whose radius is about 0.4 of its atom's shortest bond.", "The polarisation is averaged over about 0.1 eV."], "caution": "Some of these results are doubtful; see the notes after them.", "structure": {"cell": {"a": 6.578, "c": 6.186}, "sites": [["Ag", "1a", 0, 0, 0], ["V", "2d", "1/3", "2/3", 0.5], ["Br", "6k", 0.3563, 0, 0.2612]], "relaxed_in": "r²SCAN+U+rVV10 (U = 1 eV on V)", "starting_structure": "a calculated one from the Alexandria database"}, "values": {"magnetic_order": "ferromagnetic", "kind_of_order_is_decided_in_this_method": true, "net_moment_μB_per_formula_unit": 5.0, "magnetisation_T": 0.25, "site_moments_μB": {"V": 2.26, "Br": -0.03}, "spin_polarisation_at_fermi_level_percent": 100, "whole_band_gap_of_the_insulating_spin_eV": 3.37, "list_of_orders": [{"order": "parallel spins", "energy_meV_per_magnetic_atom": 0}, {"order": "spins opposed in none of the V–V pairs at 3.80 Å and all at 6.19 Å", "energy_meV_per_magnetic_atom": 4.5}, {"order": "spins opposed in 1/3 of the V–V pairs at 3.80 Å and all at 6.19 Å", "energy_meV_per_magnetic_atom": 9.8}, {"order": "spins opposed in 2/3 of the V–V pairs at 3.80 Å and all at 6.19 Å", "energy_meV_per_magnetic_atom": 11.9}, {"order": "spins opposed in all of the V–V pairs at 3.80 Å and all at 6.19 Å", "energy_meV_per_magnetic_atom": 40}]}, "ground_state": {"method": "r²SCAN+U+rVV10", "program": "dft", "energy_above_hull_meV_per_atom": 27}, "notes_on_the_results": {"notes": ["By their coarse meshes of k-points, the list's energies can be several meV off.", "This is the lowest state found from 12 collinear starts. The list's distances and energies, per V, are from rougher runs with fewer k-points, on the structure relaxed from parallel spins. With the two compared states relaxed and with the full k-points, the best other state lies 4.3 meV per V higher. The list leaves out further states, from +13.8 up.", "In its magnetic order, a distortion strains the crystal by up to 0.4% and shifts atoms by up to 0.02 Å, which is averaged out in the structure that is given.", "The electrons with a U may settle in several states, and this is the lowest that a search found in this cell. A run that starts from free atoms' orbitals, with high parallel spins, ends instead in another metallic state. That lies 7 meV per atom above the lowest state that a search of the orbitals finds, with both on a starting guess that a learned potential had relaxed and DFT hadn't.", "It is a half-metal, with its gap in the minority spin.", "The crystal comes out as a metal with its U, which suits insulators: a U favours moments, and an order of charges or orbitals that would open a gap can be missed."]}}